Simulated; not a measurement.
{"formula": "Rb2CdSnSe4", "space_group": "I-42m", "property": "Mössbauer parameters", "of": {"nucleus": "119Sn"}, "method": {"name": "r²SCAN+rVV10", "program": "dft", "known_error": "In our tests its isomer shifts missed 27 measured ones by 0.12 mm/s on average, and its splittings were typically a quarter off, and too large for tin(II)."}, "notes": ["The parameters are for atoms at rest. Velocities are for the γ ray of 23.87 keV. The splitting has the sign of eQVzz, for the excited level's tabulated quadrupole moment Q of −132 mb (Stone, IAEA, INDC(NDS)-0833, 2021).", "The isomer shift is against CaSnO₃ or SnO₂, from the density at the nucleus by a straight line that is fitted to the measured shifts of 27 sites. How well it ranks similar crystals hasn't been tested.", "Spin–orbit coupling is left out, which can move the gradients at and beside Sn. In our tests it moved some heavy elements' by next to nothing, and Bi's in Bi₂Se₃ by over half.", "The remaining notes are on the crystal's structure and ground state.", "The gap in r²SCAN+rVV10 is typically 20 to 30% too narrow, by our tests.", "With spin–orbit coupling a gap in r²SCAN+rVV10 is usually too narrow, so it needn't be nearer the real one than the gap without."], "values": {"sites": {"Sn": {"isomer_shift_mm_per_s": 1.55, "quadrupole_splitting_mm_per_s": 0.25, "Vzz_1e21_V_per_m2": -2.99, "asymmetry": 0, "Vzz_axis": "along c"}}}, "structure": {"cell": {"a": 8.259, "c": 7.007}, "sites": [["Rb", "4c", 0, 0.5, 0], ["Cd", "2a", 0, 0, 0], ["Sn", "2b", 0, 0, 0.5], ["Se", "8i", 0.1676, 0.1676, 0.2659]], "relaxed_in": "r²SCAN+rVV10", "starting_structure": "a calculated one, made by putting other elements into a structure from the Materials Project or the Crystallography Open Database and relaxing it with the learned potential PET-OMat"}, "ground_state": {"method": "r²SCAN+rVV10", "program": "dft", "energy_above_hull_meV_per_atom": 0, "magnetic_order": "none"}, "notes_on_the_results": {"notes": ["By Löwdin's projections, Sn's valence shell holds 1.25 s and 2.10 p electrons, of which the p orbital along the axis of Vzz holds 0.71 electrons, and the two across it 0.70 each on average. These counts move charge from anions to cations, so they compare only between sites with like neighbours, and to about 0.03 electron. In our tests an imbalance of under 0.2 electron followed the gradient poorly. In a few test crystals an s electron was worth about +3.6 mm/s of shift, and a p electron −0.4."]}, "run_times": {"this_property": ["r²SCAN+rVV10 single point with electric field gradients (8 atoms, 192 k-points): 47 s on 4 vCPUs (Intel Xeon).", "r²SCAN+rVV10 single point (8 atoms, 192 k-points): 56 s on 4 vCPUs (Intel Xeon).", "Together these used 6.9 vCPU-minutes."]}}